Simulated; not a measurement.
{"formula": "IrO(Se2O5)(SeO3)", "space_group": "Cc", "property": "Bader charges", "method": {"name": "r²SCAN+rVV10, with Bader's analysis of the density", "program": "our DFT code", "known_error": "In our tests on over 100 crystals, our DFT code's and VASP's mean charges of an element differed by 0.01 e in the median, and by about 0.3 e at most, in perchlorates, where our DFT code's match a calculation with all the electrons."}, "notes": ["Sites are numbered by element in the order of the structure's list, and are given only where an element's atoms differ by 0.05 e or more.", "A Bader charge is not an oxidation state: in a salt it's usually smaller, and in an alloy it also counts how the atoms share the space.", "Our own script averages the atoms' charges, and gives any maximum of the density on a bond between two like atoms of a non-metal or metalloid to those atoms.", "The values leave out spin–orbit coupling.", "The remaining notes are on the crystal's structure and ground state.", "Without a U, the gap in r²SCAN+rVV10 of a compound with moments on an open d shell can be several times too narrow.", "With spin–orbit coupling a gap in r²SCAN+rVV10 is usually too narrow, so it needn't be nearer the real one than the gap without.", "The magnetic orders were compared without spin–orbit coupling, which is strong on Ir, and can change which is lowest.", "r²SCAN+rVV10 can choose the wrong magnetic order, or give one to a crystal that really has none."], "values": {"mean_charges_e": {"Ir": 2.21, "Se": 2.11, "O": -0.95}, "charges_of_unlike_sites_e": {"Se1": 2.09, "Se2": 2.09, "Se3": 2.14, "O1": -0.96, "O2": -0.63, "O3": -1.02, "O4": -1.01, "O5": -1.02, "O6": -1.01, "O7": -0.98, "O8": -0.9, "O9": -0.99}, "mean_basin_volumes_Å3": {"Ir": 11.0, "Se": 14.4, "O": 13.8}}, "structure": {"cell": {"a": 13.622, "b": 6.416, "c": 9.042, "beta": 115.46}, "sites": [["Ir", "4a", 0, 0.2416, 0], ["Se", "4a", 0.1087, 0.1571, 0.3972], ["Se", "4a", 0.2632, 0.4385, 0.8318], ["Se", "4a", 0.3858, 0.0983, 0.1251], ["O", "4a", 0.0378, 0.0549, 0.4987], ["O", "4a", 0.1353, 0.3282, 0.0921], ["O", "4a", 0.1847, 0.0262, 0.8783], ["O", "4a", 0.2873, 0.2914, 0.7071], ["O", "4a", 0.3465, 0.3467, 0.0422], ["O", "4a", 0.3459, 0.3366, 0.3687], ["O", "4a", 0.4425, 0.0277, 0.9946], ["O", "4a", 0.4907, 0.3094, 0.7025], ["O", "4a", 0.5022, 0.1919, 0.2829]], "relaxed_in": "r²SCAN+rVV10", "starting_structure": "a calculated one from the Alexandria database"}, "ground_state": {"method": "r²SCAN+rVV10", "program": "our DFT code", "energy_above_hull_meV_per_atom": 110, "magnetic_order": "ferromagnetic"}, "run_times": {"this_property": ["Our DFT code, r²SCAN+rVV10 single point with Bader charges (26 atoms, 108 k-points, spin-polarised): 1.7 min on 16 vCPUs (AMD EPYC)."]}}